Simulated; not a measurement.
{"material": "Cr(110) on NbN(001) (rock salt structure)", "family": "metal films on conducting carbides and nitrides", "design": {"metal": "Cr(110)", "substrate": "NbN(001)"}, "interface": "Cr(110) on NbN(001) (rock salt structure)", "metal_structure": "bcc", "model": "A clean film on a clean face, at 0 K. It is strained to a common cell with at least six of its atoms to a layer, and never to a smaller one or a multiple of that, even where the two lattices match, so it usually meets the face at many different sites. The work of adhesion is the work to part them, or twice the metal's surface energy if that is less. The contact angle follows from it by the Young–Dupré equation.", "method": "r²SCAN+rVV10 with PAW at 450 eV, in our DFT code. The learned potential PET-MAD searched for the face's reconstruction and the film's placing, and DFT relaxed the lowest that it found, with the ceramic's lower half held and the film's outer layers rigid. There is no dipole correction. Each material's crystal and surface energy, and an insulator's band edges, were calculated once beforehand, and aren't among this design's timed runs.", "check_against_measurements": {"summary": "The work of adhesion was compared with published wetting, mostly read at second hand (Samsonov 1980, Xiao 1996, Nicholas 1998, Frage 2002, and others). Nearly all is of liquid drops, whose works were divided by 0.78, the median ratio of the liquids' measured tensions to the calculated surface energies. Only six pairs on these crystals were scored, too few for a verdict. Changes between Ag, Cu, Co and Ni on TiN were 0.89 J/m² off, against 1.68 for predicting none. The one change of substrate was 2.7 J/m² off, against a single doubtful angle for Co on ZrN, so the least change is supported only for a change of metal. On TiN and TiC, Ag, Cu, Co and Sn came out 0.5 to 1.2 J/m² too high. Pairs that reacted in the laboratory or were disputed were left out, though some are allowed here, such as Co on TiC. The angle was not scored, and the height is unchecked. Those six are all on the rock salt structure. Two that were found later, Cu on Mo₂C and Ag on Ti₂SnC, were missed by 0.1 and 0.2 J/m². The second was calculated to wet fully, so its value is just twice silver's surface energy. The other structures are unchecked, as are films of Sb, Bi and compounds.", "properties": {"work of adhesion": {"bar": "missed, with an error in a change of 1.30 J/m² where at most 0.45 was allowed, on 4 independent changes where 8 were needed", "least_change_taken_as_resolved": "1.5 J/m²"}}}, "warnings": ["This method makes chromium far too magnetic, with 2.4 to 2.8 μB inside test films and a lattice constant of 2.945 Å in our DFT code, and 2.7 μB and 2.950 Å for the crystal in VASP, against a measured 0.62 μB and 2.884 Å (as quoted by Harris-Lee et al. 2021, arXiv:2103.02532). Held nonmagnetic, in cells of other strains, its surface energy was a quarter higher, and its work to part about 0.1 J/m² higher on three oxides and 1.0 higher on one nitride. So its values needn't be real chromium's.", "The pair was screened for reactions by a potential with no spin, which can miss this metal's."], "caution": "Some of these results are doubtful; see the notes after them.", "work_of_adhesion_J_per_m2": 2.87, "work_to_part_J_per_m2": 2.87, "work_to_part_before_sides_relax_J_per_m2": 3.73, "work_to_part_by_PET_MAD_J_per_m2": 2.87, "given_back_as_sides_relax_J_per_m2": {"film": 0.38, "ceramic": 0.48}, "contact_angle_degrees": 95, "metal_surface_energy_J_per_m2": 3.13, "ceramic_surface_energy_mean_of_both_faces_J_per_m2": 1.52, "first_layer_above_highest_ceramic_atom_angstrom": 1.57, "first_layer_to_nearest_ceramic_atom": {"Cr–N": {"least_angstrom": 2.03, "mean_angstrom": 2.43, "film_atoms": 10, "film_atoms_near_the_least": 6, "near_means_within_angstrom": 0.35}, "Cr–Nb": {"least_angstrom": 2.64, "mean_angstrom": 2.8, "film_atoms": 10, "film_atoms_near_the_least": 10, "near_means_within_angstrom": 0.35}}, "in_the_top_angstrom_of_a_cell_of_the_bare_face": "1 N and 1 Nb", "area_angstrom2": 58.2, "film_principal_strains": [0.0029, -0.0544], "angle_as_laid_between_film_shortest_in_plane_bond_and_face_shortest_repeat_degrees": 7.1, "k_mesh": [4, 3, 1], "structure_relaxed_by_PET_MAD": {"cell_angstrom": [[3.113, 6.227, 0.0], [-6.227, 6.227, 0.0], [0.0, 0.0, 26.064]], "elements": ["N", "N", "N", "N", "N", "N", "Nb", "Nb", "Nb", "Nb", "Nb", "Nb", "N", "N", "N", "N", "N", "N", "Nb", "Nb", "Nb", "Nb", "Nb", "Nb", "N", "N", "N", "N", "N", "N", "Nb", "Nb", "Nb", "Nb", "Nb", "Nb", "N", "N", "N", "N", "N", "N", "Nb", "Nb", "Nb", "Nb", "Nb", "Nb", "Cr", "Cr", "Cr", "Cr", "Cr", "Cr", "Cr", "Cr", "Cr", "Cr", "Cr", "Cr", "Cr", "Cr", "Cr", "Cr", "Cr", "Cr", "Cr", "Cr", "Cr", "Cr", "Cr", "Cr", "Cr", "Cr", "Cr", "Cr", "Cr", "Cr", "Cr", "Cr", "Cr", "Cr", "Cr", "Cr", "Cr", "Cr", "Cr", "Cr"], "positions_angstrom": [[-1.573, 4.677, 5.5], [-1.574, 7.791, 5.5], [-1.574, 10.904, 5.5], [-4.687, 7.791, 5.5], [1.54, 4.677, 5.5], [1.54, 7.791, 5.5], [-0.018, 9.346, 5.794], [-3.132, 6.233, 5.794], [-3.132, 9.346, 5.794], [3.095, 6.233, 5.794], [-0.018, 3.12, 5.794], [-0.018, 6.233, 5.794], [-3.114, 3.114, 7.846], [-3.114, 6.227, 7.846], [-3.114, 9.34, 7.846], [0.0, 0.0, 7.846], [-0.0, 3.114, 7.846], [-0.0, 6.227, 7.846], [-1.557, 4.67, 7.847], [-1.557, 7.784, 7.847], [-4.67, 4.67, 7.847], [-4.67, 7.784, 7.847], [1.557, 4.67, 7.847], [-1.557, 1.557, 7.847], [-1.516, 4.584, 10.152], [-1.579, 7.662, 10.042], [-4.853, 4.75, 10.051], [-4.645, 7.691, 10.051], [1.546, 4.545, 10.036], [-1.72, 1.646, 10.163], [-3.264, 3.179, 10.059], [-3.118, 6.023, 9.986], [-3.087, 9.289, 10.317], [-0.192, 0.084, 10.001], [-0.045, 2.996, 10.023], [0.074, 6.177, 10.072], [-3.219, 3.091, 12.263], [-3.146, 6.045, 12.19], [-3.146, 9.324, 12.726], [-6.247, 6.366, 12.197], [0.054, 3.092, 12.242], [-0.035, 6.204, 12.466], [-1.505, 4.642, 12.557], [-1.712, 7.753, 12.282], [-4.801, 4.654, 12.284], [-4.598, 7.754, 12.295], [1.636, 4.673, 12.271], [-1.666, 1.532, 12.562], [0.452, 3.119, 14.262], [-0.995, 6.837, 14.583], [-3.045, 10.475, 14.534], [1.419, 8.066, 14.893], [-3.523, 5.766, 14.302], [0.352, 0.427, 14.301], [-1.48, 4.351, 14.888], [-3.249, 8.175, 14.531], [0.93, 5.585, 14.576], [-0.516, 9.3, 14.263], [-4.558, 7.462, 16.417], [-0.148, 4.96, 16.584], [-2.048, 8.706, 16.47], [2.348, 6.146, 16.497], [-2.734, 3.746, 16.606], [-0.439, 2.443, 16.607], [-2.412, 6.27, 16.498], [1.983, 3.712, 16.469], [0.084, 7.454, 16.581], [-1.734, 11.18, 16.414], [0.746, 3.092, 18.481], [-1.122, 6.828, 18.481], [-2.99, 10.564, 18.481], [1.368, 8.074, 18.481], [-3.613, 5.583, 18.481], [0.434, 0.602, 18.481], [-1.434, 4.338, 18.481], [-3.302, 8.074, 18.481], [1.057, 5.583, 18.481], [-0.811, 9.319, 18.481], [-4.547, 7.451, 20.564], [-0.188, 4.96, 20.564], [-2.056, 8.696, 20.564], [2.302, 6.206, 20.564], [-2.679, 3.715, 20.564], [-0.5, 2.47, 20.564], [-2.368, 6.206, 20.564], [1.991, 3.715, 20.564], [0.123, 7.451, 20.564], [-1.745, 11.187, 20.564]]}, "structure_relaxed_by_DFT": {"cell_angstrom": [[3.113, 6.227, 0.0], [-6.227, 6.227, 0.0], [0.0, 0.0, 26.064]], "elements": ["N", "N", "N", "N", "N", "N", "Nb", "Nb", "Nb", "Nb", "Nb", "Nb", "N", "N", "N", "N", "N", "N", "Nb", "Nb", "Nb", "Nb", "Nb", "Nb", "N", "N", "N", "N", "N", "N", "Nb", "Nb", "Nb", "Nb", "Nb", "Nb", "N", "N", "N", "N", "N", "N", "Nb", "Nb", "Nb", "Nb", "Nb", "Nb", "Cr", "Cr", "Cr", "Cr", "Cr", "Cr", "Cr", "Cr", "Cr", "Cr", "Cr", "Cr", "Cr", "Cr", "Cr", "Cr", "Cr", "Cr", "Cr", "Cr", "Cr", "Cr", "Cr", "Cr", "Cr", "Cr", "Cr", "Cr", "Cr", "Cr", "Cr", "Cr", "Cr", "Cr", "Cr", "Cr", "Cr", "Cr", "Cr", "Cr"], "positions_angstrom": [[-1.573, 4.677, 5.5], [-1.574, 7.791, 5.5], [-1.574, 10.904, 5.5], [-4.687, 7.791, 5.5], [1.54, 4.677, 5.5], [1.54, 7.791, 5.5], [-0.018, 9.346, 5.794], [-3.132, 6.233, 5.794], [-3.132, 9.346, 5.794], [3.095, 6.233, 5.794], [-0.018, 3.12, 5.794], [-0.018, 6.233, 5.794], [-3.114, 3.114, 7.846], [-3.114, 6.227, 7.846], [-3.114, 9.34, 7.846], [0.0, 0.0, 7.846], [0.0, 3.114, 7.846], [0.0, 6.227, 7.846], [-1.557, 4.67, 7.847], [-1.557, 7.784, 7.847], [-4.67, 4.67, 7.847], [-4.67, 7.784, 7.847], [1.557, 4.67, 7.847], [-1.557, 1.557, 7.847], [-1.495, 4.664, 10.082], [-1.477, 7.721, 10.027], [-4.798, 4.774, 10.018], [-4.709, 7.734, 10.03], [1.59, 4.581, 10.003], [-1.606, 1.734, 10.069], [-3.204, 3.233, 10.152], [-3.103, 6.158, 10.106], [-3.072, 9.287, 10.104], [-0.186, 0.05, 10.136], [0.034, 3.115, 10.205], [0.139, 6.234, 10.128], [-3.188, 3.126, 12.315], [-3.178, 6.088, 12.28], [-3.099, 9.37, 13.055], [-6.147, 6.378, 12.317], [0.079, 3.101, 12.367], [-0.051, 6.235, 12.392], [-1.442, 4.754, 12.337], [-1.703, 7.856, 12.192], [-4.843, 4.61, 12.158], [-4.493, 7.876, 12.182], [1.666, 4.662, 12.205], [-1.656, 1.394, 12.337], [0.611, 3.195, 14.383], [-0.979, 6.855, 14.678], [-3.032, 10.578, 14.692], [1.444, 8.148, 14.932], [-3.446, 5.769, 14.355], [0.414, 0.542, 14.408], [-1.37, 4.395, 14.948], [-3.127, 8.165, 14.694], [1.107, 5.663, 14.774], [-0.549, 9.354, 14.358], [-4.48, 7.503, 16.674], [-0.099, 5.012, 16.822], [-1.958, 8.765, 16.734], [2.402, 6.236, 16.779], [-2.63, 3.8, 16.814], [-0.395, 2.503, 16.814], [-2.307, 6.296, 16.767], [2.057, 3.75, 16.75], [0.19, 7.517, 16.813], [-1.654, 11.245, 16.669], [0.825, 3.15, 18.869], [-1.043, 6.886, 18.869], [-2.911, 10.622, 18.869], [1.448, 8.131, 18.869], [-3.534, 5.64, 18.869], [0.514, 0.659, 18.869], [-1.354, 4.395, 18.869], [-3.222, 8.131, 18.869], [1.136, 5.64, 18.869], [-0.732, 9.377, 18.869], [-4.468, 7.509, 20.952], [-0.109, 5.018, 20.952], [-1.977, 8.754, 20.952], [2.382, 6.263, 20.952], [-2.6, 3.772, 20.952], [-0.42, 2.527, 20.952], [-2.288, 6.263, 20.952], [2.07, 3.772, 20.952], [0.202, 7.508, 20.952], [-1.666, 11.245, 20.952]]}, "notes_on_the_results": {"known_limit": "The work to part is the strained film's, while the metal's surface energy is the unstrained one. The contact angle, the cap on the work of adhesion and any interface energy therefore mix the two, and may be biased where the strain changes the film's area by over 5%, as it does in this cell. The size of that bias wasn't calculated. ", "warnings": ["The ceramic's top, from which the height is taken, is at its highest N, and 0.54 Å above the bare face's. Of the atoms in its outer 1 Å, 1 of 6 N has risen by 0.56 Å, 2 of 6 Nb have risen by 0.21 to 0.22 Å and 3 of 6 N have sunk by 0.14 to 0.15 Å. The rest have kept their heights within 0.1 Å."]}, "run_times": ["search of a film's placings with PET-MAD (88 atoms): 73 s on 16 vCPUs (Intel Xeon).", "r²SCAN+rVV10 relaxation of a slab in our DFT code, 6 runs (40 to 88 atoms): 60 to 1,312 s each on 16 vCPUs (AMD EPYC, Intel Xeon)."]}